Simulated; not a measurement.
{"formula": "LaBiCu2O2Se2", "space_group": "P4mm", "property": "point defect", "of": {"defect": "Ni on Cu's site"}, "method": {"name": "HSE06 supercell at one k-point, with the atoms held where r²SCAN left them after a search in PBEsol, and corrected for its size", "program": "VASP 6.6.1, with our DFT code for the band gap and the permittivities, and pydefect 0.10.1 for the correction", "known_error": "Twelve levels of V to Ni in five semiconductors, none an oxide or halide, lay 0.2 eV too near the valence band on average and up to 0.75."}, "notes": ["Charges from +3 to −1 were calculated, in a supercell of 64 atoms whose images lie 11.3 Å apart. There, at one mean-value k-point, away from Γ, VASP relaxed 25 defect structures with PBEsol, and then, with r²SCAN, the best at each charge that the defect held. A relaxation stops, often at its first step in the second functional, once it is predicted to gain under 4 meV more in the first or 8 meV in the second, and that gain is counted. One that runs out of steps may have up to 50 meV left. The size correction (after Kumagai and Oba) uses a static permittivity of 23 to 63 by axis, from our DFT code's perturbation theory with r²SCAN. That functional gives this crystal a direct gap of only 0.48 eV, so the permittivity is a rough one, from a coarse k-mesh that avoids the points of high symmetry.", "Where Ni has a partly filled d or f shell, its levels are less sure, since its structures and spins come from semilocal functionals, and a hybrid too can misplace such a shell.", "Only the nearest neighbours are listed, so longer bonds may be left out.", "The remaining notes are on the crystal's structure and ground state.", "r²SCAN binds monovalent Cu in oxides too weakly against divalent Cu and the metal, by about 0.1 eV for each Cu atom in our test against measurement. So it makes Cu₂O unstable against CuO and Cu, though the real one is stable.", "The ground state's two gaps alone don't show whether spin–orbit coupling has inverted the bands.", "r²SCAN puts Cu's and Ag's filled d levels too high, so such a compound's gap is typically 0.6 to 1.1 eV too narrow, and can close.", "With spin–orbit coupling a gap in r²SCAN is usually too narrow, unless the bands are inverted, so it needn't be nearer the real one than the gap without."], "structure": {"cell": {"a": 3.994, "c": 8.902}, "sites": [["La", "1a", 0, 0, 0], ["Bi", "1b", 0.5, 0.5, 0.2795], ["Cu", "2c", 0.5, 0, 0.6483], ["O", "2c", 0.5, 0, 0.1498], ["Se", "1a", 0, 0, 0.4843], ["Se", "1b", 0.5, 0.5, 0.8223]], "relaxed_in": "r²SCAN", "starting_structure": "a calculated one from the Open Quantum Materials Database"}, "values": {"host_band_gap_eV": 1.01, "stable_charges": [1, 0], "transition_levels": [{"charges": "+1/0", "above_valence_band_eV": 0.45, "below_conduction_band_eV": 0.56}]}, "ground_state": {"method": "r²SCAN", "program": "our DFT code", "energy_above_hull_meV_per_atom": 8, "magnetic_order": "none"}, "notes_on_the_results": {"notes": ["VASP then ran HSE06 on three of the defect's structures and on the perfect cell, with the atoms held. Those are the states that were stable in r²SCAN or might become so, with any other spin that lay lowest in PBEsol but that neither of the two could hold, and the hybrid hasn't tested any other charge. The valence-band top is the perfect cell's highest level, moved by r²SCAN's step from its k-point to the true top, and the gap of 1.0 eV is HSE06's by our DFT code. These values leave out spin–orbit coupling, which narrows the ground state's gap by 0.22 eV.", "As the Fermi level rises through the gap, the defect's charge goes from +1 to 0. (+1/0) lies 0.45 eV above the valence-band top and 0.56 eV below the conduction-band bottom. No negative state was found to be stable in the gap.", "Counting from the valence-band top, the study from r²SCAN's energies, in the same gap, has (+1/0) at 0.84 eV.", "At a charge of +1, with two unpaired electrons and 76% of the atoms' spin on one Ni, it has 4 Se at 2.40 to 2.45 Å and 2 Cu at 2.74 Å, where Cu had 4 Se at 2.47 to 2.53 Å and 4 Cu at 2.82 Å (of which 2 Cu are now 3.04 Å away). At a charge of 0, with one unpaired electron and 94% of the atoms' spin on one Ni, it has 4 Se at 2.45 to 2.54 Å and 4 Cu at 2.78 to 2.88 Å, where Cu had 4 Se at 2.47 to 2.53 Å and 4 Cu at 2.82 Å."]}, "run_times": {"this_property": ["Our DFT code, r²SCAN single point, 2 runs (8 atoms): 7 s (64 k-points) and 7 s (294 k-points) on 4 vCPUs (AMD EPYC).", "Our DFT code, HSE06 single point with band energies (8 atoms, 147 k-points, bands at 1 k-point): 56 s on 16 vCPUs (AMD EPYC).", "Our DFT code, r²SCAN single point with band energies (8 atoms, 128 k-points, bands at 4 k-points): 9 s on 4 vCPUs (AMD EPYC).", "Our DFT code, r²SCAN DFPT permittivity and Born charges with their ground state (8 atoms, 64 k-points): 4.7 min on 4 vCPUs (AMD EPYC).", "Our DFT code, r²SCAN DFPT Γ-point phonons with their ground state (8 atoms, 64 k-points): 21 min on 4 vCPUs (AMD EPYC).", "pydefect, finite-size charge corrections, 29 runs: 2 to 3 s each on 4 vCPUs, summing to 68 s.", "Its runs, timed or not, include those on the perfect crystal, and the semilocal search for the defect's structures."]}}